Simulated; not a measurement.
{"formula": "LaAgMo2O8", "space_group": "I-4", "property": "Seebeck coefficient against doping and temperature", "of": {"carriers": "electrons"}, "method": {"name": "Boltzmann equation at a constant relaxation time, on r²SCAN's bands with spin–orbit coupling", "program": "The DFT code and BoltzTraP2 26.3.1", "known_error": "In our only tests with gaps over 1 eV in r²SCAN, on three oxides and TiCoSb, whose gaps reach 2.2 eV, it fell short of all 14 measured coefficients, typically by a third."}, "notes": ["BoltzTraP2 interpolated the bands from 91 k-points that symmetry leaves distinct, and misses further points near the edges by about 2 meV.", "Each mass is that of one parabolic band with as many electrons and the same conductivity or Seebeck coefficient.", "While one sign of carrier conducts, the coefficient depends on how the relaxation time changes with energy, and not on its length. The second set of values has scattering in proportion to the density of states, which in doped crystals missed measurements by more, nearly always falling short, and sometimes had the wrong sign.", "The highest power factor is sought among the dopings of 10¹⁷ to 10²¹ per cm³ that give the coefficient the carriers' own sign, and leave the Fermi level within 0.5 eV of the gap.", "Doping only moves the Fermi level in the static crystal's bands, which is crude at 10²¹ per cm³. Phonon drag and polarons are left out, and whether the crystal can be so doped or so heated isn't calculated.", "The remaining notes are on the crystal's structure and ground state.", "r²SCAN puts Cu's and Ag's filled d levels too high, so such a compound's gap is typically 0.8 to 1.5 eV too narrow, and can close."], "caution": "Some of these results are doubtful; see the notes after them.", "values": {"net_doping_per_cm3": [1e+18, 1e+19, 1e+20, 1e+21], "seebeck_coefficient_microvolt_per_K": {"300 K": [-634, -436, -239, -64], "600 K": [-700, -501, -304, -115], "900 K": [-739, -541, -343, -151]}, "seebeck_coefficient_with_scattering_by_density_of_states_microvolt_per_K": {"300 K": [-606, -408, -217, -50], "600 K": [-675, -476, -279, -86], "900 K": [-708, -510, -311, -113]}, "seebeck_coefficient_by_axis_microvolt_per_K": {"a": {"300 K": [-636, -438, -241, -64], "600 K": [-699, -501, -303, -112], "900 K": [-736, -537, -339, -144]}, "c": {"300 K": [-557, -359, -162, -62], "600 K": [-720, -523, -338, -270], "900 K": [-873, -676, -483, -312]}}, "conductivity_over_relaxation_time_1e18_per_ohm_m_s": {"300 K": [0.014, 0.14, 1.4, 12], "600 K": [0.013, 0.13, 1.2, 11], "900 K": [0.011, 0.11, 1.1, 9.4]}, "conductivity_over_relaxation_time_by_axis_1e18_per_ohm_m_s": {"a": {"300 K": [0.021, 0.21, 2.1, 18], "600 K": [0.019, 0.19, 1.8, 16], "900 K": [0.016, 0.16, 1.5, 14]}, "c": {"300 K": [0.0012, 0.012, 0.097, 0.3], "600 K": [0.0007, 0.007, 0.066, 0.61], "900 K": [0.00089, 0.0089, 0.09, 1.1]}}, "fermi_level_above_the_conduction_band_bottom_eV": {"300 K": [-0.13, -0.07, -0.01, 0.11], "600 K": [-0.31, -0.19, -0.07, 0.09], "900 K": [-0.51, -0.33, -0.15, 0.06]}, "conductivity_mass_in_electron_masses": {"300 K": [2.0, 2.0, 2.0, 2.3], "600 K": [2.2, 2.2, 2.3, 2.6], "900 K": [2.6, 2.6, 2.7, 3.0]}, "seebeck_mass_in_electron_masses": {"300 K": [3.0, 3.0, 2.9, 2.2], "600 K": [2.5, 2.5, 2.4, 2.1], "900 K": [2.2, 2.2, 2.2, 2.0]}, "highest_power_factor_over_relaxation_time_1e10_W_per_m_K2_s": {"300 K": 9.2, "600 K": 17, "900 K": 22}, "doping_at_that_power_factor_per_cm3": {"300 K": 2e+20, "600 K": 5e+20, "900 K": 7e+20}, "seebeck_coefficient_at_that_power_factor_microvolt_per_K": {"300 K": -170, "600 K": -175, "900 K": -178}, "gap_of_these_bands_eV": 2.68}, "structure": {"cell": {"a": 5.372, "c": 11.588}, "sites": [["Ag", "2a", 0, 0, 0], ["La", "2c", 0, 0.5, 0.25], ["Mo", "2b", 0, 0, 0.5], ["Mo", "2d", 0, 0.5, 0.75], ["O", "8g", 0.1407, 0.2336, 0.4133], ["O", "8g", 0.1482, 0.7372, 0.832]], "relaxed_in": "r²SCAN", "starting_structure": "a calculated one from the Alexandria database"}, "ground_state": {"method": "r²SCAN", "program": "dft", "energy_above_hull_meV_per_atom": 0, "magnetic_order": "none"}, "notes_on_the_results": {"notes": ["The bands have a gap of 2.68 eV, against a gap of 2.82 eV without spin–orbit coupling. r²SCAN puts empty f bands too low and filled ones too high, so these results would be unreliable if the narrow f bands of La lay near a band edge, which this calculation doesn't tell.", "Within 0.3 eV of their bottom, the conduction bands have minima at a point near k = (0, 0, 0.58) (2 valleys) and at the zone-boundary point k = (0, 0, 1) (one valley, 0.23 eV higher). Here k is in the reciprocal axes of the conventional cell. Valleys with a barrier of under 15 meV between them count as one.", "The values without an axis are for grains of all orientations side by side. It can conduct under 5% as well along c as it does at best, so the coefficient there is of little use."]}, "run_times": {"this_property": ["r²SCAN+SOC single point with band energies, 2 runs (12 atoms, 75 k-points): 11 s (bands at 39 k-points) and 18 s (bands at 84 k-points) on 16 vCPUs (AMD EPYC).", "BoltzTraP2, band interpolation and Boltzmann transport (12 atoms, 22 bands, 91 irreducible k-points): 8 s on 4 vCPUs (AMD EPYC).", "BoltzTraP2, band interpolation and search for valleys (12 atoms, 22 bands, 91 irreducible k-points): 2 s on 4 vCPUs (AMD EPYC).", "Together these used 8.4 vCPU-minutes."]}}